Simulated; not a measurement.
{"formula": "BaNb4O11", "space_group": "P6_322", "property": "band gap", "method": {"name": "HSE06, without phonons or spin–orbit coupling, but for the values that name the coupling", "program": "dft"}, "notes": ["HSE06's band edges were sought on its k-mesh, at points where the ground state's bands lie at or near their edges, and where its own levels pointed to a narrower gap. So a place that symmetry doesn't fix is usually taken from those bands, and is only rough.", "Coordinates of k are in the reciprocal axes of the conventional cell."], "values": {"band_gap_eV": 4.14, "gap_type": "indirect", "valence_top_at": "A", "conduction_bottom_at": "near k = (0.33, 0.33, 0.13)", "least_direct_gap_eV": 4.3, "least_direct_gap_at": "near k = (0, 0, 0.26)", "band_gap_with_spin_orbit_eV": 4.08}, "structure": {"cell": {"a": 6.335, "c": 12.458}, "sites": [["Ba", "2c", "1/3", "2/3", 0.25], ["Nb", "2d", "1/3", "2/3", 0.75], ["Nb", "6g", 0.6474, 0, 0], ["O", "4f", "1/3", "2/3", 0.0329], ["O", "6g", 0.2405, 0, 0], ["O", "12i", 0.0716, 0.437, 0.6519]], "relaxed_in": "r²SCAN", "starting_structure": "a calculated one from the Materials Project"}, "ground_state": {"method": "r²SCAN", "program": "dft", "energy_above_hull_meV_per_atom": 22, "band_gap_eV": 3.18, "magnetic_order": "none"}, "notes_on_the_results": {"notes": ["The gap with spin–orbit coupling is HSE06's, less the 0.06 eV that the coupling takes from the gap in r²SCAN on this structure."], "on_the_method": {"known_error": "In our tests on 35 oxides of early transition metals to which it gave over 4 eV, HSE06's gap was always wider than the measured one, mostly an edge of absorption, by 1.0 eV on average."}}, "run_times": {"this_property": ["HSE06 single point with band energies (32 atoms, 18 k-points, bands at 2 k-points): 55 s on 16 vCPUs (AMD EPYC).", "r²SCAN+SOC single point with band energies (32 atoms, 32 k-points, with a search for the band edges over many further k-points): 1.9 min on 16 vCPUs (AMD EPYC).", "Together these used 46 vCPU-minutes.", "Of these, the runs added for a study of the band edges with spin–orbit coupling (methods run: r²SCAN+SOC) used 31 vCPU-minutes.", "A calculation may also rest on runs that weren't added for it."]}}